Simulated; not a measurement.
{"formula": "CuGaS2", "space_group": "I-42d", "property": "how the gap and the moments change with volume and pressure", "method": {"name": "a calculation under pressure, starting from the crystal as relaxed in BEEF-vdW", "program": "VASP 6.6.1", "run_in": "BEEF-vdW", "as_run": ["VASP calculated the response to pressure, in BEEF-vdW."], "in_general": "The crystal is held at 2% less and more volume, or 1% if its gap is narrow, with its shape and atoms relaxed, in the ground state's own method and magnetic order. The gap is that method's own, and not a hybrid's. No slope counts where the two sides differ widely, as when another band edge or spin state takes over. Our DFT code or VASP gives each cell's forces, stress, moments and levels. Our DFT code relaxes the atoms, and our own scripts do so for VASP, whose stress they correct for its cutoff. They also choose the cells and take differences."}, "values": {"gap's_slope_with_the_logarithm_of_the_volume_in_eV": -4.8, "gap's_slope_with_pressure_in_meV_per_GPa": 70.4, "least_direct_gap's_slope_with_the_logarithm_of_the_volume_in_eV": -4.8, "growth_of_the_moments_for_1%_more_volume_in_%": null, "bulk_modulus_under_hydrostatic_pressure_in_GPa": 68}, "structure": {"cell": {"a": 5.417, "c": 10.685}, "sites": [["Cu", "4a", 0, 0, 0], ["Ga", "4b", 0, 0, 0.5], ["S", "8d", 0.2514, 0.25, 0.125]], "relaxed_in": "BEEF-vdW", "starting_structure": "a measured one from the Crystallography Open Database"}, "notes_on_the_results": {"notes": ["VASP calculated the response to pressure, in BEEF-vdW.", "Under pressure: with 2% less and more volume (steps of 0.02 in ln V), and the shape and atoms relaxed, the pressure changes by +1.44 and −1.29 GPa, which is a bulk modulus of 68.3 GPa. Each 1% of volume changes a by 0.34% and c by 0.31%.", "The BEEF-vdW gap changes by +98 meV when squeezed and by −95 meV when stretched, so dE/d ln V is −4.80 eV and dE/dP is 70.4 meV per GPa.", "The gap stays direct, so the least direct gap has the same slope."]}, "run_times": {"this_calculation": ["The learned potential PET-OMat, finite-difference Hessian to precondition DFT's relaxation, 5 runs (8 atoms): 8 to 9 s each on 4 vCPUs (AMD EPYC), summing to 43 s.", "VASP, BEEF-vdW relaxation in a fixed cell, 5 runs (8 atoms, 245 k-points): from 43 s (1 step) to 95 s (2 steps) on 16 vCPUs, summing to 5.4 min.", "VASP, BEEF-vdW single point with band energies, 3 runs (8 atoms, 147 k-points, bands at 40 k-points): 45 to 63 s each on 16 vCPUs, summing to 2.7 min.", "Together these used 2.2 vCPU-hours."]}}